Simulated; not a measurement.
{"formula": "ScMn2", "space_group": "P6_3/mmc", "property": "relaxed structure and ground state", "method": {"name": "PBE", "program": "dft", "in_general": "The crystal is relaxed with density functional theory in a plane-wave PAW code, using PBE, a GGA functional, with spin. DFT starts from a learned potential's guess (PET-MAD or PET-OMat) where that lies near the starting structure, and from the starting structure too where the guess goes far. A few collinear magnetic orders are tried wherever a moment survives, and the relaxation keeps the starting symmetry unless such an order lowers it. All this is at 0 K, for perfectly ordered crystals, without zero-point energy, spin–orbit coupling, a Hubbard U or long-range dispersion forces."}, "caution": "Some of these results are doubtful; see the notes after them.", "values": {"volume_Å3_per_atom": 14.01, "density_g_per_cm3": 6.12, "formation_energy_eV_per_atom": -0.132, "band_gap_eV": 0.0, "magnetic_order": "antiferromagnetic", "net_spin_moment_μB_per_formula_unit": 0.0, "largest_atomic_spin_moment_μB": 1.64}, "structure": {"cell": {"a": 4.875, "c": 8.168}, "sites": [["Sc", "4f", "1/3", "2/3", 0.0641], ["Mn", "2a", 0, 0, 0], ["Mn", "6h", 0.829, 0.658, 0.25]], "relaxed_in": "PBE", "starting_structure": "a calculated one from the Materials Project", "before_relaxation": {"space_group": "P6_3/mmc", "cell": {"a": 5.342, "c": 8.235}, "sites": [["Sc", "4f", "1/3", "2/3", 0.0659], ["Mn", "2a", 0, 0, 0], ["Mn", "6h", 0.829, 0.658, 0.25]]}}, "notes_on_the_results": {"notes": ["Relaxed ScMn₂: space group P6_3/mmc, 12 atoms in the primitive cell, 14.01 Å³ per atom, 6.12 g/cm³", "Neighbours: Sc has 12 Mn (3 at 2.86, 6 at 2.87 and 3 at 2.91 Å) and 4 Sc (3 at 3.00 and 1 at 3.04 Å). Mn1 has 6 Mn at 2.50 Å and 6 Sc at 2.86 Å [icosahedron]. Mn2 has 6 Mn (2 at 2.37 and 4 at 2.50 Å) and 6 Sc (4 at 2.87 and 2 at 2.91 Å) [icosahedron].", "DFT ends in this structure both from the starting structure and from a learned potential's guess.", "Formation energy: −0.132 eV per atom, from hcp Sc (space group P6_3/mmc) and α-Mn (space group I-43m, taken as ferrimagnetic, unlike the real metal).", "Magnetism: antiferromagnetic, with no net moment. Spins are opposed in all of the Mn1–Mn1 pairs at 4.08 Å and in 2/3 at 4.87 Å. The spins form alternating (102) layers, 2.9 Å apart. The moments within atomic spheres, whose radii are about 0.4 of each atom's shortest bond and so grow with it, are Mn1 ±1.64 μB.", "This is the lowest state found from 43 collinear starts. On one structure close to the final one, rougher runs with fewer k-points give the states these energies in meV per magnetic atom, by the share of pairs that are opposed: this order (all of Mn1–Mn1 at 4.08 Å and 2/3 at 4.87 Å), −52; all of Mn1–Mn1 at 4.08 Å and none at 4.87 Å, −41; 2/3 of Mn2–Mn2 at 2.37 Å, none of Mn1–Mn1 at 4.08 Å and 2/3 at 4.87 Å (0.4 to 1.0 μB on Mn), −7.6; parallel (0.6 μB on only 1/4 of the Mn), 0. With each relaxed and with the full k-points, this state lies 40 meV per magnetic atom below the state without moments. The atoms that count as magnetic here are 1/4 of the Mn.", "By our own fit to the orders' energies, the couplings compete. So a non-collinear order, which this search leaves out, may be lower.", "This order strains the crystal by up to 0.2%, which is averaged out in the structure above.", "Band gap (PBE): none, so it is a metal. The density of states at the Fermi level, averaged over about 0.1 eV, is 0.99 per eV per atom."], "on_the_method": {"caveats": ["By our own fit to the orders' energies, the couplings compete. So a non-collinear order, which this search leaves out, may be lower."]}}, "run_times": {"this_calculation": ["PBE single point, 35 runs (12 atoms): from 4 s (245 k-points, light settings) to 68 s (245 k-points, spin-polarised, light settings) on 4 vCPUs, summing to 14 min.", "PBE single point, 9 runs (spin-polarised): from 12 s (12 atoms, 245 k-points, light settings) to 56 s (24 atoms, 160 k-points, light settings) on 16 vCPUs (AMD EPYC), summing to 3.7 min.", "PBE relaxation, 5 runs (12 atoms): from 6 s (144 k-points, 2 steps) to 21 s (100 k-points, spin-polarised, 9 steps) on 4 vCPUs (AMD EPYC), summing to 67 s.", "PBE relaxation, 6 runs (spin-polarised): from 11 s (12 atoms, 320 k-points, 7 steps) to 45 s (24 atoms, 90 k-points, 10 steps) on 16 vCPUs (AMD EPYC), summing to 3.3 min.", "PBE single point, 5 runs (12 atoms, spin-polarised): from 30 s (240 k-points, light settings) to 1.8 min (245 k-points, light settings) on 4 vCPUs (AMD EPYC), summing to 6.5 min.", "PBE single point, 6 runs (spin-polarised, light settings): from 23 s (24 atoms, 160 k-points) to 7.6 min (24 atoms, 120 k-points) on 16 vCPUs, summing to 15 min.", "PBE single point with band energies (24 atoms, 300 k-points, bands at 137 k-points, spin-polarised): 54 s on 16 vCPUs (AMD EPYC).", "Together these used 7.7 vCPU-hours."]}}